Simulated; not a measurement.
{"series": "Capture at the levels of C_O–Ge_Al in α-Al₂O₃", "what_changes": "the charge", "about": "These values are gathered from the members' own records, and the series may have further members that aren't given here. A pair of members is compared in the methods that have both. The methods disagree on it if two put it in opposite orders, each by more than any stated margin, and it's otherwise too close to tell if one is within that margin. Signs are counted likewise. A percentage is null where the mean size is within the margin. Agreement between methods doesn't show that they're right.", "quantities": [{"quantity": "the level above the valence band, in eV", "methods_and_checks": ["DFT, in supercells of 120 to 224 sites, with the screened hybrid HSE06, r²SCAN with 1/ε∞ of exact exchange (DD-r²SCAN), the middle-range hybrid HISS and plain r²SCAN. Each has its own band edges and its own curves, along the line between the two charges' minima. A small v is a vacancy. HSE06's levels passed their lab check, missing 55 measured ones, mostly in Si, Ge and GaN, by 0.13 eV on average (10% of the gap), while HISS's and r²SCAN's failed it. HSE06's differences within a host missed by 0.14 eV, nearly their own mean size, its only three in oxides were about 0.4 eV too shallow, and no gate oxide or silicon nitride was checked."], "members": [{"member": "(+2/+1)", "note": "+2 is never the stable charge. Its own record has further notes.", "DD-r²SCAN": 3.35, "HISS": 3.02, "r²SCAN": 1.49}, {"member": "(+1/0)", "HSE06": 2.74, "DD-r²SCAN": 3.87, "HISS": 3.41}, {"member": "(0/-1)", "HSE06": 4.42, "DD-r²SCAN": 5.65, "HISS": 5.17, "r²SCAN": 3.7}, {"member": "(-1/-2)", "note": "-2 is never the stable charge.", "HSE06": 7.04, "DD-r²SCAN": 8.11, "HISS": 7.73, "r²SCAN": 6.19}]}, {"quantity": "the mean of the two charges' relaxation energies, in eV", "methods_and_checks": ["DFT, in supercells of 120 to 224 sites, with the screened hybrid HSE06, r²SCAN with 1/ε∞ of exact exchange (DD-r²SCAN), the middle-range hybrid HISS and plain r²SCAN. Each has its own band edges and its own curves, along the line between the two charges' minima. A small v is a vacancy. These missed their lab check: 20 in HSE06, mostly in GaN, were too large by 0.17 eV on average (53% of their mean), as an offset and not a factor, though changes within a host were good to 28%."], "members": [{"member": "(+2/+1)", "note": "+2 is never the stable charge. Its own record has further notes.", "HSE06": 3.67, "DD-r²SCAN": 3.96, "HISS": 4.05, "r²SCAN": 3.41}, {"member": "(+1/0)", "HSE06": 1.41, "DD-r²SCAN": 1.52, "HISS": 1.54, "r²SCAN": 1.34}, {"member": "(0/-1)", "HSE06": 1.32, "DD-r²SCAN": 1.39, "HISS": 1.39, "r²SCAN": 1.3}, {"member": "(-1/-2)", "note": "-2 is never the stable charge. HSE06's and r²SCAN's rest on an extended curve.", "HSE06": 1.93, "DD-r²SCAN": 2.16, "HISS": 2.14, "r²SCAN": 1.84}], "agreement": {"margin": 0.03, "all methods": {"on_each_member's_sign": {"agree": 4, "disagree": 0}, "on_each_pair's_order": {"agree": 6, "disagree": 0}}, "DD-r²SCAN against HSE06": {"on_each_member's_sign": {"agree": 4, "disagree": 0}, "on_each_pair's_order": {"agree": 6, "disagree": 0}, "mean_difference": 0.175, "mean_absolute_difference_as_percent_of_the_mean_size": 8.4, "mean_absolute_difference_in_changes_between_members_as_percent_of_their_mean_size": 10.3}, "HISS against HSE06": {"on_each_member's_sign": {"agree": 4, "disagree": 0}, "on_each_pair's_order": {"agree": 6, "disagree": 0}, "mean_difference": 0.198, "mean_absolute_difference_as_percent_of_the_mean_size": 9.5, "mean_absolute_difference_in_changes_between_members_as_percent_of_their_mean_size": 13.3}, "r²SCAN against HSE06": {"on_each_member's_sign": {"agree": 4, "disagree": 0}, "on_each_pair's_order": {"agree": 6, "disagree": 0}, "mean_absolute_difference_as_percent_of_the_mean_size": 5.3, "mean_absolute_difference_in_changes_between_members_as_percent_of_their_mean_size": 9.8}}}, {"quantity": "the classical barrier to capturing an electron, in eV, where the level is in the gap and the curves give one under 2.5", "methods_and_checks": ["DFT, in supercells of 120 to 224 sites, with the screened hybrid HSE06, r²SCAN with 1/ε∞ of exact exchange (DD-r²SCAN), the middle-range hybrid HISS and plain r²SCAN. Each has its own band edges and its own curves, along the line between the two charges' minima. A small v is a vacancy. These missed their lab check: half of 16 in HSE06 were 0.12 to 2.3 eV where the measured activation energy is under 0.09, so a high one doesn't show that the real capture is slow."], "members": [{"member": "(+2/+1)", "note": "+2 is never the stable charge. Its own record has further notes. HSE06's rests on an extended curve.", "HSE06": 0.01}, {"member": "(+1/0)", "note": "HSE06's is over 2.5. r²SCAN's rests on an extended curve."}, {"member": "(0/-1)"}, {"member": "(-1/-2)", "note": "-2 is never the stable charge.", "DD-r²SCAN": 0.01, "HISS": 0.04}]}, {"quantity": "the classical barrier to capturing a hole, in eV, where the level is in the gap and the curves give one under 2.5", "methods_and_checks": ["DFT, in supercells of 120 to 224 sites, with the screened hybrid HSE06, r²SCAN with 1/ε∞ of exact exchange (DD-r²SCAN), the middle-range hybrid HISS and plain r²SCAN. Each has its own band edges and its own curves, along the line between the two charges' minima. A small v is a vacancy. These missed their lab check: half of 16 in HSE06 were 0.12 to 2.3 eV where the measured activation energy is under 0.09, so a high one doesn't show that the real capture is slow."], "members": [{"member": "(+2/+1)", "note": "+2 is never the stable charge. Its own record has further notes.", "HSE06": 0.01, "r²SCAN": 0.07}, {"member": "(+1/0)"}, {"member": "(0/-1)"}, {"member": "(-1/-2)", "note": "-2 is never the stable charge. HSE06's is over 2.5."}]}]}